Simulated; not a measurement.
{"formula": "Y4ON3", "space_group": "Pm-3m", "property": "relaxed structure and formation energy", "method": {"name": "r²SCAN", "program": "dft", "known_error": "On compounds other than oxides and halides in our tests, it missed measured formation enthalpies by 0.06 eV per atom and volumes by 1.6% on average. Its competing phases and elements may have used any of our builds. Put on one zero, their energies agreed within 0.13 meV per atom in nine of ten, but about one magnetic run in fifty ended in another state."}, "notes": ["A learned potential took the relaxation's first steps, and DFT finished it. No distortion of lower symmetry was looked for, except any that an order of spins or orbitals brings, so the crystal may be unstable against one.", "The hull is built from a list of measured and predicted phases of these elements, in the same method. Most of those were relaxed by a learned potential and then loosely by DFT, which in a few left the potential's cell as it was.", "In our tests the cohesive energies of 22 transition metals missed by 0.4 eV per atom on average, and a compound carries its elements' errors in proportion.", "The states at the Fermi level are averaged over about 0.1 eV.", "A label such as Y1 counts that element's sites, in the structure's order.", "The formation energy is relative to hcp Y (ferromagnetic in r²SCAN, unlike the real metal; the moments lower that metal by about 40 meV per Y atom), O₂ molecules and N₂ molecules.", "Our list of phases has no other structure of this formula, so none was compared."], "values": {"formation_energy_eV_per_atom": -2.299, "energy_above_hull_meV_per_atom": 14, "cohesive_energy_eV_per_atom": 6.51, "band_gap_eV": 0.0, "states_at_fermi_level_per_eV_per_atom": 0.15, "unenhanced_sommerfeld_coefficient_mJ_per_K2_per_mol_of_atoms": 0.36, "density_g_per_cm3": 5.97, "volume_Å3_per_atom": 14.39, "magnetic_order": "none", "dimensions_of_bonding": 3, "is_polar": false, "nearest_neighbours_Å": {"Y–N": 2.43, "Y–O": 2.43}, "neighbours": {"Y1": "6 N at 2.43 Å [YN₆ octahedron]", "Y2": "2 O at 2.43 Å and 4 N at 2.43 Å [YO₂N₄ octahedron]", "O": "6 Y at 2.43 Å", "N": "6 Y at 2.43 Å"}, "shortest_distances_of_other_pairs_Å": {"Y–Y": 3.44}, "lowest_mixture_of_other_formulas": [{"formula": "Y6ON5", "space_group": "C2/m", "share_of_atoms": 0.9, "formation_energy_eV_per_atom": -2.211, "structure_is_from": "Alexandria"}, {"formula": "Y2O3", "space_group": "Ia-3", "share_of_atoms": 0.083, "formation_energy_eV_per_atom": -3.871, "structure_is_from": "the Materials Project"}, {"formula": "Y", "share_of_atoms": 0.017}], "energy_above_that_mixture_meV_per_atom": 14}, "structure": {"cell": {"a": 4.864}, "sites": [["Y", "1a", 0, 0, 0], ["Y", "3c", 0, 0.5, 0.5], ["O", "1b", 0.5, 0.5, 0.5], ["N", "3d", 0.5, 0, 0]], "relaxed_in": "r²SCAN", "before_relaxation": {"source": "a calculated one from the Open Quantum Materials Database", "space_group": "Pm-3m", "cell": {"a": 4.869}, "sites": [["Y", "1a", 0, 0, 0], ["Y", "3c", 0, 0.5, 0.5], ["O", "1b", 0.5, 0.5, 0.5], ["N", "3d", 0.5, 0, 0]]}}, "notes_on_the_results": {"notes": ["Through its 6 N, Y1 shares edges with 12 Y, and corners with 6 Y (Y–N–Y 180°). Through its 2 O and 4 N, Y2 shares edges with 12 Y, and corners with 6 Y (Y–O/N–Y 180°).", "The relaxed crystal is itself among the listed phases, one from OQMD.", "No lower state came from starting with parallel spins."]}, "run_times": {"relaxation_and_ground_state": ["The learned potential PET-MAD, first guess at the structure, which DFT may not use (8 atoms): 11 s on 4 vCPUs (Intel Xeon).", "r²SCAN single point, 5 runs (8 atoms): from 5 s to 7 s (both of those: 7×7×7 k-mesh, spin-polarised, light settings) on 4 vCPUs (AMD EPYC), summing to 30 s.", "r²SCAN relaxation (8 atoms, 500 k-points, 4 steps): 8 s on 4 vCPUs (AMD EPYC).", "r²SCAN single point with band energies (8 atoms, 500 k-points, bands at 85 k-points): 7 s on 4 vCPUs (AMD EPYC).", "Together these used 3.7 vCPU-minutes."]}}